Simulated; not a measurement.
{"what": "The least recoil energy that knocks H₃O off a surface, as in sputtering and in the ion step of plasma atomic layer etching", "surface": "a rearranged form of amorphous SiO₂ with free OH, then modified (added HCl: 8 in the cell, or 5.5 per nm²)", "kick": "It's given to the group H₃O, led by its O, along the outward normal. All its atoms get the same velocity, whereas a real collision usually hits one. Of a recoil of the O alone, only 84% would be the motion of the group as a whole, so its threshold could be quite different.", "series": "Other records change the material, its ending, the modifier, its coverage, the kicked atoms or the angle.", "method": "Born–Oppenheimer molecular dynamics in plane-wave PAW DFT, with r²SCAN in VASP, a cutoff of 400 eV and no dipole correction. It has Γ alone, Gaussian smearing of 0.08 eV, whose free energy it follows, and the PAW files Cl, H, O and Si.", "search": "The kicked atoms are given one common velocity, and the rest start still, at 0 K. Velocity Verlet moves them on VASP's forces, with no thermostat and a time step that keeps each move under about 0.1 Å. As bonds stretch, the electrons are solved again from spin-polarised starts, and a lower state is taken. A trial near the threshold then goes back to about where that state became the lower. The energy that it still gains is added to the outward motion of the kicked atoms and their ligands. A trial ends once the leading atom has turned back, or has come clear, with whatever it carries, by 2.5 Å more than the covalent radii's sum and at least 4 Å, or by 0.8 Å less once it's over the whole slab and pulled by under 0.2 eV/Å. One that does neither in 1.6 ps or 700 steps, or that nears the slab's next image, counts as not leaving. One that is clear counts as leaving if it has energy to spare. That is its kinetic energy along the normal, less the binding that remains and the numerical drift of the total energy, of which a hot molecule, or one with atoms that weren't kicked, is charged only its rise's share. The binding comes from the slab and the fragment calculated apart, each neutral and as it stands. Kicks are tried until one that takes it off and one that doesn't lie within 6%. That assumes that a stronger kick never does less, which can fail where the atom runs into others or can take them with it. Where that seemed likely, a weaker kick was tried too.", "limits": "This is one site and one direction, and counts only the first flight. What leaves is taken to be neutral, and the electrons stay in their lowest state that was found. Their total spin is free to change, which a real flight may be too quick for, and would then cost more. There are no vibrations, which would spread the threshold, and no spin–orbit coupling, which would lower it for a heavy open-shell atom. It isn't the ion energy at which sputtering begins, since an ion passes on only part of its energy, and that has to be turned outwards.", "check_against_measurements": "Three thresholds in r²SCAN were checked against electron-beam damage. A threshold's largest part is the energy to free an atom, which was checked by 24 elements' cohesive energies, without zero-point or spin–orbit terms. In r²SCAN those are a mean of 0.36 eV (6%) off, and the differences between elements 0.51 eV (25%), of which 94% have the right sign. The three thresholds meet the marks that were set beforehand, and those differences miss theirs, of 20%. Neither check has a surface of this sort, so it's unchecked.", "slab": "Cl₈H₁₆O₅₈Si₂₉, over 145 Å². The slab was cut from a glass that the learned potential PET-MAD-S 1.6 quenched from the melt, and that r²SCAN+rVV10 relaxed to zero stress. Its lower part is held, and the cut bonds there are capped with H or OH. That potential chose which silanols to condense, and annealed the top, and r²SCAN+rVV10 then chose among several forms. This is one patch of 1.5 nm² of one glass, whose sites differ from each other and from other patches'. It has strained small rings, and hollows about 5 Å deep. Its two silanols are a vicinal pair, with no hydrogen bond. One top Si is strongly flattened, and may be unusually reactive. All that, and any count in its name, describes the surface as it was first made. A further search with nothing added, on learned potentials and then in DFT, found a rearranged form, which is the start here. Its energy against the first, in eV a cell, is -2.41 in r²SCAN+rVV10, -2.19 in RPBE and -2.13 in rev-vdW-DF2. Back bonds broken: 4 Si–O. New ones: 4 Si–O. Pairs of tetrahedra that share an edge, which may be unusually reactive: 1, against 0 at first. A real surface needn't have this form. The modified layer is the lowest, in r²SCAN+rVV10 in our DFT code, of those that learned potentials proposed after 12,808 trial structures. A plasma leaves a layer that is less ordered, and often thicker. Its lattice is r²SCAN+rVV10's, from our DFT code. Its free atoms were relaxed in r²SCAN in VASP, to a largest force of 0.04 eV/Å.", "threshold_in_r²SCAN": {"eV": 3.09, "between_eV": [3.007, 3.172], "found": "where the spare energy vanishes, by interpolation", "the_O_leaves_just_above_it_as": "H₂O"}, "doubts": ["Some of these results are doubtful; see the notes after them."], "the_kicked_atoms": {"about": "In r²SCAN, before the kick. Bonds are judged by distance, up to 1.25 times the covalent radii's sum, but none is counted between a compound's cations, and only one for an H on a non-metal. Bader's charges scatter by about 0.1 e between like atoms.", "kicked_mass_Da": 19.0, "depth_of_the_O_under_the_highest_atom_Å": 0.73, "bonds_to_the_rest_Å": "none", "bonds_within_the_group_Å": {"O–H": [0.98, 1.05, 1.05]}, "nearest_contact": "H–O, at 1.44 Å. With no bond by that rule, it may still be held by its charge or by hydrogen bonds.", "Bader_charges_e": {"the_kicked_O": -1.33, "the_whole_group": 0.73}, "the_slab's_gap_on_these_k_points_eV": 5.81}, "frozen_removal_energy": {"about": "The energy to take the kicked atoms far away with every atom frozen, theirs and the slab's, as single points on the r²SCAN structure. The slab and the free atoms are each neutral, and each the lowest that a few starting spins led to. The other methods start from r²SCAN's electronic states, and only rVV10 has long-range dispersion. Nothing relaxes, so it's more than a desorption energy.", "eV": {"r²SCAN": 6.49, "r²SCAN+rVV10": 6.61, "PBEsol": 6.36, "RPBE": 5.69, "HSE06": 6.59}, "the_methods": "agree that it costs energy", "spread_eV": 0.92, "spread_%_of_r²SCAN's": 14.1, "moments_in_r²SCAN_μB": {"free H₃O": 1, "the slab that is left": 1.0}}, "trials_in_r²SCAN": [{"kick_eV": 2.56, "outcome": "OH₂(ClH)₂ comes clear, but would fall back, and is so stretched that it may come apart", "kicked_atoms_that_tore_off_the_O": ["H"], "after_fs": 544, "steps_calculated": 490, "highest_rise_of_the_group's_centre_Å": 3.54, "binding_that_remains_eV": 0.14, "spare_eV": -0.02, "drift_of_the_total_energy_%_of_the_kick": 36.6}, {"kick_eV": 2.701, "outcome": "H₂O comes clear, but would fall back", "kicked_atoms_that_the_O_left_behind": ["H"], "after_fs": 231, "steps_calculated": 172, "highest_rise_of_the_group's_centre_Å": 3.42, "binding_that_remains_eV": 0.15, "spare_eV": -0.07, "drift_of_the_total_energy_%_of_the_kick": 13.7}, {"kick_eV": 2.85, "outcome": "H₂O comes clear, but would fall back", "kicked_atoms_that_the_O_left_behind": ["H"], "after_fs": 252, "steps_calculated": 197, "highest_rise_of_the_group's_centre_Å": 3.83, "binding_that_remains_eV": 0.05, "spare_eV": -0.02, "drift_of_the_total_energy_%_of_the_kick": 14.0}, {"kick_eV": 3.007, "outcome": "H₂O comes clear, but would fall back", "kicked_atoms_that_the_O_left_behind": ["H"], "after_fs": 235, "steps_calculated": 193, "highest_rise_of_the_group's_centre_Å": 3.75, "spare_eV": -0.09, "drift_of_the_total_energy_%_of_the_kick": 13.6}, {"kick_eV": 3.172, "outcome": "H₂O leaves", "kicked_atoms_that_the_O_left_behind": ["H"], "after_fs": 214, "steps_calculated": 181, "highest_rise_of_the_group's_centre_Å": 3.99, "spare_eV": 0.09, "drift_of_the_total_energy_%_of_the_kick": 12.2}, {"kick_eV": 3.531, "outcome": "H₂O leaves", "kicked_atoms_that_the_O_left_behind": ["H"], "after_fs": 212, "steps_calculated": 181, "highest_rise_of_the_group's_centre_Å": 4.74, "binding_that_remains_eV": 0.02, "spare_eV": 0.58, "drift_of_the_total_energy_%_of_the_kick": 8.8}, {"kick_eV": 7.063, "outcome": "H₃O comes clear, but would fall back", "after_fs": 54, "steps_calculated": 49, "highest_rise_of_the_group's_centre_Å": 3.84, "kinetic_energy_along_the_normal_eV": 3.47, "binding_that_remains_eV": 3.48, "spare_eV": -0.08, "drift_of_the_total_energy_%_of_the_kick": 0.9}, {"kick_eV": 7.451, "outcome": "H₃O leaves", "after_fs": 52, "steps_calculated": 48, "highest_rise_of_the_group's_centre_Å": 3.81, "kinetic_energy_along_the_normal_eV": 3.88, "binding_that_remains_eV": 3.45, "spare_eV": 0.36, "drift_of_the_total_energy_%_of_the_kick": 1.0}, {"kick_eV": 9.383, "outcome": "H₃O leaves", "after_fs": 42, "steps_calculated": 45, "highest_rise_of_the_group's_centre_Å": 3.67, "kinetic_energy_along_the_normal_eV": 5.86, "binding_that_remains_eV": 3.44, "spare_eV": 2.4, "drift_of_the_total_energy_%_of_the_kick": 0.3}], "the_slowest_flight_that_left": {"about": "In r²SCAN, after the kick of 3.172 eV. The rise, the kinetic energy and the pull are along the normal, for the centre of mass of the kicked atoms with any ligands that hung on them, less any that have broken away. Their moment is that within the PAW spheres, which hold only part of it.", "columns": ["fs", "rise_Å", "kinetic_energy_eV", "the_cell's_potential_energy_eV", "pull_back_eV_per_Å", "moment_μB"], "rows": [[10.3, 0.57, 2.73, 0.44, 1.29, 0.0], [19.27, 1.01, 2.11, 0.97, 1.39, 0.0], [30.8, 1.5, 1.49, 1.5, 1.27, 0.0], [45.8, 2.02, 0.91, 1.97, 1.01, 0.0], [65.3, 2.52, 0.43, 2.28, 0.93, 0.0], [161.61, 3.01, 0.33, 1.78, -2.87, 0.0], [185.74, 3.51, 0.24, 1.54, 0.14, 0.0]], "as_H₂O_comes_clear": {"angle_from_the_normal_deg": 9, "kinetic_energy_of_its_sideways_motion_eV": 0.01, "kinetic_energy_of_its_rotation_and_vibration_eV": 0.27, "kinetic_energy_of_the_slab_eV": 0.81, "largest_move_of_an_atom_of_the_slab_Å": 4.09}}, "tests_of_the_method": {"The frozen removal energy in r²SCAN on a shifted 2×2 mesh": {"eV": 6.49, "difference_eV": 0.0, "difference_%": 0.0}, "The frozen removal energy in r²SCAN with harder or semicore PAW files at 600 eV": {"eV": 6.49, "difference_eV": 0.0, "difference_%": 0.0}}, "structure": {"about": "In Å, with atoms counted from 0.", "cell": [[12.048, 0.0, 0.0], [-0.184, 12.041, 0.0], [0.0, 0.0, 25.8]], "symbols": ["O", "Si", "Si", "Si", "O", "Si", "O", "O", "O", "O", "O", "O", "O", "O", "O", "O", "Si", "Si", "Si", "Si", "Si", "O", "O", "O", "O", "O", "H", "H", "O", "O", "H", "H", "H", "H", "Si", "Si", "O", "O", "O", "O", "O", "Si", "O", "O", "Si", "O", "O", "O", "Si", "O", "O", "Si", "Si", "Si", "O", "Si", "O", "O", "O", "Si", "O", "O", "O", "Si", "O", "O", "O", "O", "O", "Si", "O", "Si", "Si", "O", "Si", "Si", "O", "Si", "O", "O", "O", "O", "O", "Cl", "Cl", "H", "Cl", "H", "H", "H", "Cl", "H", "Si", "Si", "O", "O", "O", "O", "Si", "O", "O", "O", "H", "H", "H", "Cl", "H", "Cl", "Cl", "Cl", "H"], "positions": [[8.161, 3.645, 3.092], [6.606, 3.958, 3.436], [6.571, 8.685, 3.449], [0.771, 0.764, 3.654], [7.192, 10.182, 3.744], [9.444, 3.98, 4.027], [5.076, 8.57, 4.086], [7.549, 7.546, 4.092], [5.941, 2.668, 4.148], [2.237, 0.405, 4.21], [6.488, 5.182, 4.481], [9.145, 0.083, 4.704], [11.695, 0.874, 4.784], [9.067, 5.368, 4.81], [3.884, 10.753, 4.875], [9.703, 2.679, 4.951], [7.654, 6.183, 4.968], [7.948, 10.878, 5.0], [10.2, 1.178, 5.301], [4.285, 9.267, 5.312], [3.326, 0.06, 5.346], [8.806, 9.659, 5.647], [2.968, 8.441, 5.835], [6.863, 11.426, 6.101], [5.329, 9.28, 6.562], [2.308, 11.819, 6.685], [5.891, 4.253, 2.189], [6.495, 8.504, 2.0], [0.771, 2.226, 2.933], [0.269, 11.59, 2.618], [10.634, 4.226, 3.212], [2.94, 4.14, 3.884], [1.397, 2.37, 2.221], [11.44, 11.547, 2.236], [2.917, 4.267, 5.346], [5.309, 2.525, 5.63], [4.441, 1.173, 5.636], [2.803, 5.835, 5.694], [4.316, 3.747, 5.97], [1.718, 3.398, 6.037], [7.342, 6.464, 6.521], [2.841, 7.077, 6.702], [6.497, 2.575, 6.707], [10.276, 1.113, 6.923], [9.136, 9.534, 7.271], [4.164, 7.11, 7.662], [10.599, 10.074, 7.696], [11.609, 3.277, 7.553], [1.181, 3.194, 7.56], [9.021, 8.004, 7.755], [8.887, 3.221, 7.749], [7.719, 7.064, 7.967], [10.292, 2.41, 7.92], [7.455, 2.483, 7.992], [1.54, 6.963, 7.666], [2.055, 0.203, 8.172], [1.701, 1.788, 8.19], [0.606, 11.371, 8.616], [1.758, 4.428, 8.441], [11.354, 10.539, 9.051], [5.553, 11.539, 8.354], [4.249, 9.405, 8.984], [8.003, 5.908, 9.033], [1.346, 5.926, 8.91], [6.692, 3.022, 9.291], [-0.328, 9.236, 9.944], [10.395, 1.987, 9.465], [10.453, 11.474, 10.008], [11.878, 5.947, 9.446], [8.106, 1.551, 12.576], [9.739, 5.291, 10.865], [10.444, 0.893, 10.643], [8.227, 5.816, 10.645], [1.587, 8.579, 11.62], [6.388, 3.389, 10.829], [-0.045, 8.683, 11.436], [11.694, 1.296, 11.618], [11.267, 5.762, 10.951], [-0.677, 7.223, 11.656], [2.258, 6.405, 10.183], [8.034, 7.233, 11.381], [7.192, 4.717, 11.225], [0.016, 4.607, 11.771], [2.325, 0.424, 12.816], [14.584, 5.571, 13.623], [3.51, 6.103, 12.896], [-0.706, 9.93, 12.87], [3.225, 6.322, 10.244], [0.848, 4.848, 12.215], [13.183, 0.606, 12.307], [4.393, 3.62, 11.01], [11.816, 2.249, 11.773], [7.02, 11.57, 7.704], [5.066, 8.435, 7.955], [7.829, 0.923, 8.205], [8.038, 10.392, 8.124], [6.483, 7.963, 8.529], [3.086, 11.858, 9.184], [4.423, 10.979, 9.34], [3.388, 9.282, 13.149], [6.835, 2.201, 11.83], [8.878, 12.919, 11.475], [4.075, 8.594, 12.74], [3.663, 10.182, 12.882], [7.12, 7.475, 11.615], [4.858, 7.246, 11.82], [2.526, 9.058, 12.597], [5.116, 11.18, 11.239], [7.459, 0.148, 13.874], [9.13, 2.966, 13.602], [1.984, 7.822, 11.113]], "held_atoms": [0, 1, 2, 3, 4, 5, 6, 7, 8, 9, 10, 11, 12, 13, 14, 15, 16, 17, 18, 19, 20, 21, 22, 23, 24, 25, 26, 27, 28, 29, 30, 31, 32, 33], "kicked_atoms": [99, 102, 103, 106], "direction_of_the_kick": [0, 0, 1], "moves_of_over_0.2_Å_by_the_end_of_the_trial_at_3.172_eV": {"O 65": [0.15, 0.09, 0.1], "O 70": [0.03, 0.38, 0.16], "O 73": [-0.05, 0.63, 0.47], "Si 75": [0.08, 0.2, 0.17], "Si 77": [0.08, 0.18, 0.09], "O 78": [0.34, 0.1, 0.13], "O 80": [-0.19, 0.13, 0.03], "Cl 83": [-0.07, -0.02, 0.43], "Cl 84": [-0.49, -0.67, 0.28], "H 85": [0.8, 1.06, 0.52], "Cl 86": [-0.53, -0.05, -0.03], "H 87": [0.0, -0.47, -0.06], "H 88": [-0.46, -0.02, 0.4], "H 89": [-0.04, -0.17, 0.37], "Cl 90": [0.12, 0.23, 0.09], "O 99": [-0.4, -1.77, 4.05], "H 102": [-1.92, -2.99, 2.02], "H 103": [-0.21, -2.43, 5.14], "H 104": [-0.19, 0.18, -0.1], "Cl 105": [-0.06, 1.14, 1.42], "H 106": [0.87, -0.93, 3.97], "Cl 107": [-0.16, -0.12, 0.06], "H 110": [0.29, 1.04, 0.46]}}, "notes_on_the_results": {"doubts": ["A kick of 2.56 eV already tears H off the O, which stays. So the kick that the O needs doesn't show how strongly it's held.", "The H₃O is an ion on the surface, by its Bader charge, and what leaves is taken to be neutral. Unless a proton moves, much of the threshold is the cost of moving an electron."]}, "run_times": ["r²SCAN relaxation in VASP (111 atoms): 883 s on 32 vCPUs (Intel Xeon).", "single point in VASP (r²SCAN), 18 runs (104 to 111 atoms): 49 to 1,455 s each on 32 vCPUs (AMD EPYC, Intel Xeon).", "single points of a free atom or molecule in VASP, in several spin states (r²SCAN), 14 runs (3 to 7 atoms): 27 to 125 s each on 16 vCPUs (AMD EPYC, Intel Xeon).", "a leg of a r²SCAN trajectory in VASP, 19 runs (111 atoms): 147 to 4,643 s each on 32 vCPUs (AMD EPYC, Intel Xeon).", "single points in VASP (r²SCAN, r²SCAN+rVV10, PBEsol, RPBE), 2 runs (107 to 111 atoms): 160 to 1,275 s each on 32 vCPUs (AMD EPYC).", "single points of a free atom or molecule in VASP, in several spin states (r²SCAN, r²SCAN+rVV10, PBEsol, RPBE) (4 atoms): 54 s on 16 vCPUs (AMD EPYC).", "r²SCAN single point in VASP, with Bader's charges by critic2 (111 atoms): 84 s on 32 vCPUs (Intel Xeon).", "single points in VASP (r²SCAN, HSE06), 2 runs (107 to 111 atoms): 431 to 1,729 s each on 32 vCPUs (AMD EPYC).", "single points of a free atom or molecule in VASP, in several spin states (r²SCAN, HSE06) (4 atoms): 55 s on 16 vCPUs (Intel Xeon)."]}